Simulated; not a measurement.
{"formula": "ZnSe", "space_group": "P6_3mc", "property": "elastic stiffness", "method": {"name": "r²SCAN, from the stresses under strains of about 1% with the atoms relaxed, at 0 K", "program": "dft", "known_error": "In our tests of r²SCAN on semiconductors and insulators without moments, the bulk modulus was typically 6% from the measured one (167 crystals), and the shear modulus 4%, mostly too high (57)."}, "notes": ["The constants are the independent ones, in Voigt's notation, with x along a and y in the plane of a and b.", "The first three moduli are a polycrystal's, as Hill's means of Reuss's and Voigt's bounds, and they give the sound speeds and the Debye temperature. The hydrostatic bulk modulus is a single crystal's, in the limit of zero pressure. The minimum conductivity is Cahill's estimate of what vibrations alone would carry in the same solid fully disordered, at high temperature, and isn't the crystal's.", "An elastically stable crystal can still have unstable vibrations.", "The remaining notes are on the crystal's structure and ground state.", "The gap in r²SCAN is typically 20 to 30% too narrow, by our tests."], "values": {"bulk_modulus_GPa": 64.8, "shear_modulus_GPa": 29.5, "young_modulus_GPa": 76.8, "poisson_ratio": 0.3, "elastically_stable": true, "elastic_constants_GPa": {"C11": 107, "C12": 49.0, "C13": 36.5, "C33": 127, "C44": 24.7}, "density_g_per_cm3": 5.26, "hydrostatic_bulk_modulus_GPa": 64.8, "bulk_modulus_bounds_GPa": [64.8, 64.8], "shear_modulus_bounds_GPa": [28.8, 30.2], "universal_anisotropy_index": 0.23, "bulk_over_shear_modulus": 2.2, "young_moduli_along_x_y_z_GPa": [80.6, 80.6, 110], "linear_compressibilities_along_x_y_z_per_TPa": [5.29, 5.29, 4.84], "longitudinal_sound_speed_km_per_s": 4.45, "transverse_sound_speed_km_per_s": 2.37, "mean_sound_speed_km_per_s": 2.64, "debye_temperature_K": 278, "minimum_lattice_thermal_conductivity_W_per_m_K": 0.64}, "measured": ["Measured on ZnSe (cubic, F-43m): Debye temperature 273 K (300 K).", "Measured on ZnSe (sphalerite, F-43m): Debye temperature 278 K (0 K).", "Measured on ZnSe (F-43m): Debye temperature 289 K (calorimetric, low-temperature heat capacity).", "Measured on ZnSe (sphalerite, F-43m): Poisson's ratio 0.28 (CVD material).", "Measured on ZnSe (F-43m): Poisson's ratio 0.29.", "Measured on ZnSe (F-43m): Young's modulus 70 GPa (CVD material).", "Measured on ZnSe (F-43m): Young's modulus 67.2 GPa (polycrystal, 298 K, chemical vapour deposited).", "Measured on ZnSe (F-43m): Young's modulus 70.3 GPa (polycrystal, CVD material).", "Measured on ZnSe (zincblende, F-43m): bulk modulus 62 GPa (ultrasonic).", "Measured on ZnSe (F-43m): bulk modulus 62.4 GPa.", "Measured on ZnSe (F-43m): bulk modulus 59 GPa (polycrystal, 298 K).", "Measured: density 5.26 g/cm³ (wurtzite, 300 K).", "Measured: density 5.28 g/cm³ (wurtzite).", "Measured: density 5.266 g/cm³ (wurtzite).", "Measured on ZnSe (F-43m): longitudinal speed of sound 4.27 km/s (298 K).", "Measured on ZnSe (F-43m): longitudinal speed of sound 4.37 km/s.", "Measured on ZnSe (F-43m): shear modulus 29.1 GPa.", "Measured on ZnSe (F-43m): transverse speed of sound 2.46 km/s."], "structure": {"cell": {"a": 4, "c": 6.57}, "sites": [["Zn", "2b", "1/3", "2/3", 0], ["Se", "2b", "1/3", "2/3", 0.374]], "relaxed_in": "r²SCAN", "starting_structure": "a measured one from the Crystallography Open Database"}, "ground_state": {"method": "r²SCAN", "program": "dft", "energy_above_hull_meV_per_atom": 0, "magnetic_order": "none"}, "run_times": {"this_property": ["r²SCAN relaxation in a fixed cell for the elastic constants, 4 runs (4 atoms, 245 k-points, 3 steps): 7 to 16 s each on 4 vCPUs (AMD EPYC), summing to 46 s."]}}